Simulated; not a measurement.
{"formula": "Zr5MnZn4", "space_group": "P4/mmm", "property": "magnetic ground state among collinear orders", "method": {"name": "r²SCAN", "program": "dft", "known_error": "On metals of V to Ni other than oxides and halides in our tests, it told rightly whether a magnet has a net moment or is an antiferromagnet in 82 of 96, made strong magnets' net moments 14% too large on average, and gave moments to 13 of 22 that have no magnetic order. Its competing phases and elements may have used any of our builds. Put on one zero, their energies agreed within 0.13 meV per atom in nine of ten, but about one magnetic run in fifty ended in another state."}, "notes": ["The moments are spins alone, and a site's is that within a sphere whose radius is about 0.4 of its atom's shortest bond.", "A label such as Zr3 counts that element's sites, in the structure's order.", "Plain r²SCAN's moments in the antiferromagnetic metals that we tested were about right where the measured ones are large, but 1 to 2 μB too high where those are about 2 μB or less. Plain r²SCAN also gives moments, small or large, to many metals that have no magnetic order."], "caution": "Some of these results are doubtful; see the notes after them.", "structure": {"cell": {"a": 3.316, "c": 16.786}, "sites": [["Zr", "1a", 0, 0, 0], ["Zr", "2g", 0, 0, 0.1988], ["Zr", "2g", 0, 0, 0.3993], ["Mn", "1d", 0.5, 0.5, 0.5], ["Zn", "2h", 0.5, 0.5, 0.0991], ["Zn", "2h", 0.5, 0.5, 0.2978]], "relaxed_in": "r²SCAN", "starting_structure": "a calculated one from the Alexandria database"}, "values": {"magnetic_order": "antiferromagnetic", "kind_of_order_is_decided_in_this_method": false, "net_moment_μB_per_formula_unit": 0.0, "site_moments_μB": {"Zr3": [0.45, -0.45], "Mn": [3.4, -3.4]}, "list_of_orders": [{"order": "the ground state's order (spins opposed in none of the Mn–Mn pairs at 3.32 Å and half at 16.79 Å)", "energy_meV_per_magnetic_atom": -0.5}, {"order": "spins opposed in none of the Mn–Mn pairs at 3.32 Å and all at 16.79 Å", "energy_meV_per_magnetic_atom": -0.3}, {"order": "parallel spins", "energy_meV_per_magnetic_atom": 0}, {"order": "spins opposed in 1/4 of the Mn–Mn pairs at 3.32 Å and none at 16.79 Å", "energy_meV_per_magnetic_atom": 140}, {"order": "spins opposed in all of the Mn–Mn pairs at 3.32 Å and none at 16.79 Å", "energy_meV_per_magnetic_atom": 342}]}, "ground_state": {"method": "r²SCAN", "program": "dft", "energy_above_hull_meV_per_atom": 31}, "notes_on_the_results": {"notes": ["By their coarse meshes of k-points, the list's energies can be several meV off.", "The magnetic order is undecided, since the lowest states are too close to rank with confidence. One of them has a net moment of 1.8 μB per formula unit, and the values are for another. Spins are parallel out to 16.58 Å, and opposed in half of the Mn–Mn pairs at 16.79 Å and in none at 16.91 Å. The spins form (001) layers 16.8 Å apart, two up and two down.", "This is the lowest state found from ten collinear starts. The list's distances and energies, per Mn, are from rougher runs with fewer k-points, on the structure relaxed from parallel spins. With the full k-points, and relaxed only where that promised a gain, this state lies 0.4 meV per Mn below parallel spins. Relaxing this order promised next to no gain, so its structure is the one to which the parallel start relaxed. The list leaves out further states, from +213 up."]}}